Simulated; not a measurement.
{"formula": "Rb3ScV2O8", "space_group": "P-3m1", "property": "effective masses", "method": {"name": "r²SCAN without spin–orbit coupling or phonons, as the bare bands' conductivity masses, averaged over each edge's carriers at 300 K", "program": "The DFT code and BoltzTraP2 26.3.1", "known_error": "We have no test on bands as narrow as its holes', whose masses depend strongly on the functional, and whose real carriers often hop as small polarons, while in our tests the electrons' masses of 12 semiconductors were 8% off HSE06's."}, "notes": ["A carrier's mass is the harmonic mean over directions.", "The distance to the next band is the least at one k-point, among the states within 0.1 eV of the edge.", "The remaining notes are on the crystal's structure and ground state.", "In a chromate or an alkali metal's vanadate, the gap in r²SCAN can be too wide, as four were by 15 to 23% in our tests."], "structure": {"cell": {"a": 5.839, "c": 7.793}, "sites": [["Rb", "1a", 0, 0, 0], ["Rb", "2d", "1/3", "2/3", 0.2934], ["Sc", "1b", 0, 0, 0.5], ["V", "2d", "1/3", "2/3", 0.73], ["O", "2d", "1/3", "2/3", 0.9417], ["O", "6i", 0.1712, 0.8288, 0.6568]], "relaxed_in": "r²SCAN", "starting_structure": "a calculated one from the Materials Project"}, "values": {"electron_mass_mₑ": 1.6, "electron_masses_by_direction_mₑ": {"in the ab plane": 1.2, "along c": 3.8}, "electron_density_of_states_mass_mₑ": 2.5, "effective_density_of_conduction_states_at_300_K_per_cm3": 1e+20, "conduction_bottom_at": "Γ", "distance_to_the_next_conduction_band_eV": 0.0, "hole_mass_mₑ": 3.5, "hole_masses_by_direction_mₑ": {"in the ab plane": 3.5, "along c": 3.3}, "hole_density_of_states_mass_mₑ": 11, "effective_density_of_valence_states_at_300_K_per_cm3": 9.6e+20, "valence_top_at": "M", "distance_to_the_next_valence_band_eV": 0.0}, "ground_state": {"method": "r²SCAN", "program": "dft", "energy_above_hull_meV_per_atom": 0, "magnetic_order": "none"}, "notes_on_the_results": {"notes": ["Two bands meet at the conduction bottom, to within 5 meV."]}, "run_times": {"this_property": ["r²SCAN single point with band energies, 2 runs (14 atoms, 48 k-points): 8 s (bands at 1 k-point) and 13 s (bands at 38 k-points) on 4 vCPUs (Intel Xeon).", "r²SCAN single point with band energies, 4 runs (14 atoms, 48 k-points): from 5 s (bands at 254 k-points) to 29 s (bands at 233 k-points) on 16 vCPUs, summing to 63 s.", "BoltzTraP2, band interpolation and Boltzmann transport (14 atoms, 8 bands, 485 irreducible k-points): 5 s on 4 vCPUs (AMD EPYC).", "Together these used 19 vCPU-minutes."]}}